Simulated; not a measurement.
{"material": "amorphous Hf₄₈Sc₂₃Al₁₉La₁₀ oxide", "nominal_atomic_percent": {"Al": 6.93, "Hf": 17.52, "La": 3.65, "O": 63.5, "Sc": 8.39}, "how_its_cells_were_made": "The learned potential PET-MAD-S 1.6 cooled 6 melts of about 100 atoms (starting temperature 3700 to 4500 K) at 81 to 99 K/ps, with its pressure corrected to DFT's, to 45% of their starting temperature, and then to 300 K in a few ps. VASP, in r²SCAN+rVV10 without spin, then relaxed each glass's atoms and volume at 0 K. Springs kept the hot anions from pairing. So fast a quench leaves more disorder than a real glass has, and the composition may really crystallise or unmix.", "cell": "Number 3 of 6. One cell's values scatter about the glass's.", "atoms_in_the_cell": {"Al": 7, "Hf": 17, "La": 4, "O": 64, "Sc": 9}, "structure": {"method": "A learned potential's quench, last relaxed in r²SCAN+rVV10 by our DFT code.", "cubic_cell_side_angstrom": 10.764, "positions_angstrom": {"Al": [[9.28, 8.41, 3.78], [2.79, 8.27, 7.82], [9.11, 3.46, 7.84], [2.17, 4.92, 1.76], [6.05, 2.57, 6.37], [9.95, 1.24, 9.99], [0.54, 1.66, 7.38]], "Hf": [[3.29, 3.78, 7.46], [7.35, 2.52, 3.2], [6.99, 10.53, 1.63], [0.42, 9.69, 5.76], [6.27, 7.79, 4.16], [4.16, 1.91, 1.48], [0.34, 3.86, 4.8], [4.26, 7.23, 1.71], [1.83, 6.77, 4.93], [2.5, 1.38, 4.47], [2.5, 9.43, 2.55], [6.01, 4.86, 1.64], [8.41, 8.15, 0.38], [1.29, 9.22, 10.21], [9.43, 5.46, 2.05], [9.19, 9.66, 8.38], [4.0, 4.43, 4.3]], "La": [[0.16, 5.84, 9.61], [6.55, 1.93, 9.47], [10.29, 0.75, 2.5], [7.11, 5.77, 9.07]], "O": [[10.26, 8.24, 10.08], [5.26, 10.43, 8.44], [7.72, 2.55, 7.04], [0.2, 10.65, 9.33], [2.2, 2.09, 8.18], [0.98, 9.79, 1.32], [9.26, 7.47, 2.27], [0.07, 7.85, 4.59], [1.41, 10.3, 4.02], [7.91, 4.15, 1.91], [7.75, 10.09, 7.03], [4.04, 5.25, 2.35], [3.69, 2.7, 3.39], [5.54, 9.01, 5.61], [4.78, 4.95, 8.38], [5.55, 0.6, 0.38], [3.04, 5.6, 6.25], [2.59, 6.25, 0.62], [8.01, 3.67, 9.33], [2.73, 9.8, 8.71], [6.84, 6.83, 6.99], [8.89, 9.82, 1.34], [4.83, 2.24, 7.67], [9.66, 4.89, 3.93], [2.49, 7.51, 3.11], [8.18, 7.43, 4.75], [0.16, 1.82, 0.52], [5.47, 3.23, 0.58], [8.43, 0.48, 9.6], [7.08, 9.62, 3.44], [2.65, 3.33, 1.04], [3.28, 8.78, 0.58], [8.13, 1.49, 1.65], [0.38, 4.99, 1.2], [5.16, 4.04, 5.98], [2.5, 3.19, 5.63], [1.9, 4.99, 3.67], [6.27, 6.78, 2.35], [5.95, 4.0, 3.49], [1.6, 0.6, 6.32], [8.67, 6.12, 0.13], [4.39, 7.6, 8.09], [4.84, 6.42, 4.64], [9.3, 5.29, 7.77], [0.46, 5.65, 5.91], [6.54, 1.45, 5.1], [5.23, 6.18, 0.08], [8.98, 2.05, 4.2], [6.47, 8.9, 0.49], [4.64, 8.86, 2.96], [3.12, 0.97, 10.69], [5.86, 1.19, 2.73], [2.13, 8.41, 6.21], [7.82, 8.3, 9.08], [3.46, 0.39, 2.83], [10.42, 2.98, 6.47], [2.2, 4.53, 9.07], [0.88, 2.29, 3.67], [9.54, 10.05, 4.52], [4.04, 0.6, 5.59], [1.86, 7.41, 9.05], [10.17, 8.37, 7.11], [10.07, 0.33, 6.97], [10.39, 2.49, 8.81]], "Sc": [[5.3, 10.63, 4.26], [9.48, 6.65, 6.17], [3.54, 0.58, 7.51], [6.27, 8.87, 7.49], [4.49, 10.01, 10.22], [1.79, 2.46, 10.26], [3.56, 6.07, 9.63], [5.01, 6.16, 6.64], [8.44, 0.82, 5.75]]}}, "density": {"method": "The volume that VASP's r²SCAN+rVV10 gave after the learned potential's quench.", "known_error": "It was 4% from the measured density (root mean square) in 45 oxide glasses and dense films.", "g_per_cm3": 6.93}, "thermal_conductivity": {"method": "Calculated by the harmonic theory of Allen and Feldman, in r²SCAN+rVV10 without spin, by our plane-wave PAW DFT code. That relaxed the cell's atoms again at its volume, to 0.003 eV/Å, and found its force constants by perturbation theory, at 500 eV and Γ. They were interpolated to 4×4×4 wavevectors, with the long-ranged forces of the Born charges. A mode's diffusivity sums its couplings to the others by the heat flux, and we gave that sum's delta function a Gaussian's standard deviation of 1.2 meV, which is four spacings of the lower half of the modes. The modes have Bose–Einstein statistics, and the structure is frozen at every temperature. Anharmonicity, the long free paths of sound waves, any electrons' heat and a film's interfaces are left out.", "known_error": "It usually reads low, and it failed its check on films. For about 55 bulk oxide glasses at room temperature, it gave a median 0.8 of the measured value, and 0.65 to 1.1 for eight in ten. About a quarter of those were measured as diffusivities, which we multiplied by our own heat capacities. For 19 oxide and nitride films the median was 0.8 too, but that range was 0.5 to 1.6, and it predicted the changes between one laboratory's films no better than assuming none. In–Zn and In–Ga–Zn oxides read 0.45 to 0.75, and no oxide of Hf or Zr could be checked. Other temperatures are nearly unchecked, and the cold values can be much lower still, as Si₃N₄'s was at 100 K.", "cautions": ["Some of these results are doubtful; see the notes after them."], "at_300_k_w_per_m_k": 0.85, "along_x_y_and_z_at_300_k_w_per_m_k": [0.862, 0.892, 0.798], "by_temperature_w_per_m_k": {"100 K": 0.381, "150 K": 0.551, "200 K": 0.684, "250 K": 0.781, "300 K": 0.85, "400 K": 0.938, "500 K": 0.986, "600 K": 1.01}, "notes_on_the_results": {"cautions": ["In this cell, some interpolated modes away from Γ are imaginary, and are left out."]}}, "dielectric_response": {"method": "Perturbation theory in r²SCAN+rVV10 by our DFT code, on a shifted 2×2×2 mesh, with the ions' part from the harmonic modes at Γ. One soft mode can dominate that part in a cell.", "known_error": "These weren't themselves checked against measurements. In 356 oxide cells both constants were a median 2% above those of a method in VASP, whose static constant erred by about 25% against measured oxides. That one was 1.6 to 1.8 times too high for five of nine films with much La or Zr, and only 0.4 to 0.6 of the four highest measured constants, those of Nb₂O₅, SrTa₂O₆, LaLuO₃ and a bismuth borate.", "electronic_dielectric_constant": 4.1, "static_dielectric_constant": 17.9, "mean_born_charges_e": {"Al": 2.97, "Hf": 4.78, "La": 4.25, "O": -2.38, "Sc": 3.72}}, "run_times": ["r²SCAN+rVV10 relaxation, perturbation theory with a field and Allen–Feldman sums in our DFT code (101 atoms): 879 s on 16 vCPUs (Intel Xeon)."]}